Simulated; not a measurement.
{"film": "amorphous In–Ga–Zn oxide (In:Ga:Zn = 3:1:2)", "defect": "one added H", "method": "Plane-wave PAW DFT in VASP 6.6.1, with the potentials In_d, Ga_d_GW, Zn, O and H, at 450 eV, in a periodic amorphous cell of about 72 metal atoms, made self-consistent at the one k-point (¼, ¼, ¼). Each run begins with a rough one in PBEsol, which in a charged cell gives a BRMIX warning, as it starts from neutral atoms. Every run is a single point at a structure that r²SCAN relaxed in our DFT code, in a cell that a learned potential had quenched. A defect's structure is a minimum from a search about one site. It needn't be the lowest there, nor its charge the stable one. The cell has one defect for about 100 O, and a uniform background cancels any charge. Its O are matched to the perfect film's by the least movement, which also names any vacant site, and a distance from the defect is from the nearest of that site and its H. r²SCAN and LAK are meta-GGAs, and HSE06 is a screened hybrid. A shift is a core electron's binding energy, as XPS sees it, less its element's mean in the perfect cell. An initial-state shift has no hole, and is that of the depth of r²SCAN's 1s level, for the metals too. A shift with the hole comes from the cost in total energy of taking an electron from one atom's O 1s, In 3d, Ga 2p or Zn 2p shell and out of the cell, while the valence electrons relax, without spin, and the atoms and the other core electrons are held. That cost less the 1s level's depth is set against its mean over eight O, or two atoms of that metal, drawn at random from the perfect cell, and the difference is added to the initial-state shift. A defect's cell is aligned with the perfect one on the levels of the half of the atoms that lie furthest from the defect. The atoms described are any hydroxyl's O, the nearest metal to any H on metal and, where electrons are trapped, the nearby metal or pair of metals whose spheres gain most s electrons in r²SCAN. Beside an H, those must also match the metals that hold the electrons in our DFT code. If that leaves no O or no metal, the most changed one is added, which is that within 4 Å whose 1s level the defect moves most, up or down. In, Ga and Zn count as bonded to O within 2.65, 2.35 and 2.5 Å, and to H within 2.45, 2.2 and 2.25, and H to O within 1.3.", "film's_making": "The film is modelled by 7 cubic, periodic and stoichiometric cells of 168 atoms, with no surface and no hydrogen of their own. A learned potential cooled each from a melt, at 10 K/ps from 1,900 to 700 K, at no pressure. 1 more of this film's cells was dropped for beginning to crystallise. r²SCAN relaxed the cells to zero pressure, though a cube keeps a shear stress of about 1 GPa, and aged them: it put a vacancy (neutral, and +2) or a proton at each O, or a hydride beside each metal atom, relaxed, undid that and relaxed again, and kept any form that was over 0.04 eV lower with no O–O or metal–metal bond. A wider search can still find lower ones. A sputtered or ALD film isn't made so, and its structure may differ.", "known_errors": "An initial-state shift can have the wrong sign beside a defect: in our first 450 or so defects, r²SCAN's hole added 0.4 to 1.0 eV at a hydroxyl, and took 0.3 to 1.0 eV from a metal with trapped electrons, 0.2 ± 0.1 from a hydride's metal and 0.1 ± 0.2 from an O beside a vacancy. Beside a charged defect that was alone, with no free carriers, the shifts would be roughly 0.2 eV higher for each positive charge and lower for each negative one, which can be 100% of them, and that isn't added. The few drawn atoms leave the zero of the shifts with a hole unsure by about 0.04 eV, or 8% of a shift of 0.5 eV. In five defects' cells, a cutoff of 600 eV or four k-points moved r²SCAN's shifts by at most 0.01 eV, or 2% of their mean size. Between gases, such shifts were within about 5% of those of PySCF with all electrons, though each metal had only two or three gases. No larger cell was tried, and no second code has repeated a film.", "lab_check": "Against hydroxyls' measured O 1s shifts in eight crystalline hydroxides and oxyhydroxides, r²SCAN's were 14% (0.16 eV) off on average, mostly too small, which passes our bar of 25%. LAK's and HSE06's were 12% off. In amorphous InGaZnO₄, ZnGa₂O₄ and ZnAl₂O₄, seven separations of O 1s from a metal's line, less the same in that metal's own oxide, were 92% (0.23 eV) off in r²SCAN, which misses that bar, though the sources themselves scatter by 0.1 to 0.3 eV. The shifts of metal–metal bonds in GaSe and InSe had the right sign and were 33% too small, but are too few for a test. No shift at a vacancy or a hydride was checked.", "series": "XPS shifts: added H atoms in amorphous In–Ga–Zn oxide (In:Ga:Zn = 3:1:2)", "cell": {"name": "cell 1, site 120", "atoms_with_no_defect": "In36 Ga12 Zn24 O96", "side_Å": 12.97, "film's_density_g/cm³": 6.19}, "charge": "+1", "hydrogen_is": "a hydroxyl", "atoms_within_4_Å_of_the_defect_or_described_below,_by_their_numbers_in_this_cell,_xyz_in_Å": "H 168: 0.00 0.00 0.00; O 120: -0.76 0.15 -0.58; O 103: 1.50 1.41 0.94; Zn 51: -2.32 -0.31 0.61; O 124: -1.05 -0.40 2.21; In 34: 0.10 1.64 -1.92; Ga 40: 0.49 0.83 2.45; O 143: 2.01 0.85 -1.67; Ga 44: 2.83 0.51 0.00; In 28: -1.55 -1.64 -1.90; O 139: -1.89 -2.48 0.06; Zn 70: -0.08 -2.06 2.39; O 86: -0.88 2.26 2.16; O 115: 0.31 -1.97 -2.65; O 165: 1.35 -0.86 2.96; O 145: -0.86 0.32 -3.28; O 159: -0.43 3.35 -0.71; Zn 48: 1.29 3.36 0.44; O 116: -3.33 1.51 0.37; O 117: 3.48 -1.11 0.66; O 107: -3.34 -0.63 -1.59; In 25: -2.02 3.11 0.68; O 167: 0.74 -3.63 1.49", "about_this_form": ["The film doesn't go back once this defect is undone, so its changes include a lasting rearrangement."], "atoms": [{"line": "O 1s of atom 120", "is": "a hydroxyl's O", "neighbours_(and_how_many_O_each_metal_has)": "Zn at 2.01 Å (6 O), In at 2.18 Å (5 O), In at 2.36 Å (6 O); H at 0.967 Å", "from_the_defect_Å": 0.97, "in_the_perfect_film": "Zn at 1.96 Å (4 O), Zn at 2.05 Å (4 O), In at 2.11 Å (5 O), In at 2.31 Å (6 O)", "moved_from_there_Å": 1.21, "initial-state_shift_in_r²SCAN_eV": 0.77, "of_which_the_change_from_the_perfect_film_eV": 0.92, "shift_with_the_hole_eV": {"r²SCAN": 1.62, "LAK": 1.75, "HSE06": 1.61}}, {"line": "Ga 2p of atom 40", "is": "the most changed metal within 4 Å", "neighbours": "O at 1.85, 1.91, 1.96, 1.98 and 2.00 Å; nearest metal Zn at 2.95 Å", "from_the_defect_Å": 2.64, "in_the_perfect_film": "O at 1.82, 1.83, 1.85 and 1.87 Å; nearest metal Zn at 2.94 Å", "moved_from_there_Å": 0.53, "initial-state_shift_in_r²SCAN_eV": -0.48, "of_which_the_change_from_the_perfect_film_eV": -0.45, "shift_with_the_hole_eV": {"r²SCAN": -0.48, "LAK": -0.5, "HSE06": -0.5}}], "other_atoms_within_4_Å": {"columns": "the atom (and its neighbours), its distance from the defect in Å, its initial-state shift in r²SCAN, and the change in that from the perfect film, in eV", "rows": ["O 103 (Ga2Zn) 2.26 -0.03 -0.15", "Zn 51 (6 O, was 4 O) 2.42 -0.20 -0.35", "O 124 (InGaZn2) 2.48 -0.15 -0.46", "In 34 (5 O) 2.53 0.10 0.09", "O 143 (In2Ga) 2.75 -0.17 0.09", "Ga 44 (4 O) 2.88 -0.20 0.07", "In 28 (6 O, was 5 O) 2.95 0.10 -0.15", "O 139 (In2Zn2) 3.12 -0.08 -0.60", "Zn 70 (4 O) 3.16 -0.06 0.06", "O 86 (In2Ga) 3.25 -0.61 -0.59", "O 115 (In2Ga) 3.32 -0.23 0.01", "O 165 (InGaZn, was InZn3) 3.36 -0.81 -0.07", "O 145 (In3Zn) 3.41 0.03 0.08", "O 159 (In3Zn) 3.45 0.31 0.20", "Zn 48 (4 O) 3.63 0.26 0.07", "O 116 (In2Zn2, was In3Zn) 3.67 0.36 0.29", "O 117 (In2Ga, was InGaZn) 3.71 -0.19 0.10", "O 107 (InZn3, was InZn2) 3.75 0.01 0.15", "In 25 (5 O, was 6 O) 3.77 -0.28 0.02", "O 167 (In3Zn) 3.99 0.14 -0.11"]}, "initial-state_shifts_in_r²SCAN_of_the_cell's_95_O_other_than_a_hydroxyl's": {"mean_change_from_the_perfect_film_of_the_13_within_4_Å_eV": -0.08, "greatest_eV": {"here": 0.6, "at_the_same_sites_in_the_perfect_film": 0.81}, "number_over_+0.8_eV": {"here": 0, "at_the_same_sites_in_the_perfect_film": 1}}, "rough_addition_to_the_shifts_beside_the_defect_if_it_were_alone,_with_no_background_or_free_carriers,_as_a_point_charge_in_the_film's_calculated_static_permittivity_eV": 0.19, "mean_seconds_for_one_hole_on_16_vCPUs,_with_the_last_two_starting_from_r²SCAN's_orbitals": {"the start in PBEsol": 268, "r²SCAN": 382, "LAK": 462, "HSE06": 2504}, "run_times": ["r²SCAN ground state, with core levels and field gradients, in VASP, 2 runs (168 to 169 atoms): 529 to 626 s each on 16 vCPUs (AMD EPYC).", "single points with a core hole in r²SCAN, then LAK, then HSE06, in VASP, 2 runs (169 atoms): 2,791 to 4,447 s each on 16 vCPUs (AMD EPYC, Intel Xeon).", "LAK ground state, with core levels and field gradients, in VASP (169 atoms): 733 s on 16 vCPUs (Intel Xeon).", "HSE06 ground state, with core levels and field gradients, in VASP (169 atoms): 2,577 s on 16 vCPUs (Intel Xeon)."]}